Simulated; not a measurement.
{"subject": "Diffusion of one Pd adatom on bare InP(110)", "series": ["Adatoms on bare InP(110), in which the adatom changes", "Pd adatoms on bare faces of compounds and semiconductors, in which the substrate changes"], "substrate": "The cell has In₃₀P₃₀ and one adatom, in 12.49 × 11.77 Å at 90°, and is 24.3 Å high. The slab was cut from the bulk crystal, with 5 atomic layers and a bare, relaxed back. The lowest 2 are held. Its lattice constants are r²SCAN+rVV10's. The clean slab was relaxed in each semilocal method, also from one random shake, which found nothing lower by over 0.02 eV.", "method": {"r²SCAN+rVV10": "Plane-wave PAW in the DFT code, with a cutoff of 450 eV (the middle of a smooth one), 2 × 2 k-points shifted off Γ, Gaussian smearing of 0.01 eV extrapolated to zero, and a dipole correction. Spin is collinear, with a free moment. Each site and saddle is converged to 0.03 eV/Å on DFT's own forces, and each saddle's DFT curvature along its path is negative or nearly zero, unless a doubt says otherwise. Forces had an SCF tolerance of 1e-6 eV an atom, which is looser than the default. Each energy had the default, and the program's search for lower electronic states.", "rev-vdW-DF2": "Converged in the same way in the same cell, with a cutoff of 420 eV. r²SCAN+rVV10's points didn't give its barriers, so it had a search of its own, from those paths.", "PBEsol": "Converged in the same way in the same cell, with a cutoff of 420 eV. r²SCAN+rVV10's points didn't give its barriers, so it had a search of its own, from those paths.", "HSE06+D3(BJ)": "Single points on r²SCAN+rVV10's structures, at 420 eV, with the search for lower electronic states. D3 has its published weights, under which its coefficients can jump along a path, so the barriers are HSE06's without it. Only each route's highest saddle was repeated.", "search": "The learned potential PET-MAD-S v1.6.0, corrected to this case's 43 r²SCAN+rVV10 points, proposed the structures. From 17 unlike places it found 4 sites and traced 5 paths between sites. Exchange with the surface's atoms isn't covered. Every energy here is DFT's, but which sites a saddle joins, and the stability of each point in other directions, rest on that corrected potential. Further rounds let routes stop at minima beneath the surface that lie above the lowest site, but DFT converged no lower route, so the sites and routes are the earlier rounds'.", "left_out": "The energies have no zero-point or thermal part, and no spin–orbit coupling. The cell is neutral, and the surface has no defects but those named."}, "known_errors": ["Against 87 measured barriers on flat faces, mostly of metals, r²SCAN+rVV10's median error is 26% (0.08 eV), more often too high than too low, which misses our mark of 20%. Between cases that share an adatom or a substrate and differ by over 0.1 eV, it has the right order in 169 of 186 pairs, with a mean error of 47% of the mean difference. The measurements have errors too, and those of different laboratories sometimes differ severalfold. Only 9 of them aren't on metals (Ge(001), Si(001), TiO2(110), graphene), and there the median error is 31% (0.09 eV), or 26% in PBEsol.", "Against 26 measured adsorption energies of metal atoms, nearly all on metals, r²SCAN+rVV10's median error is 26% (0.53 eV; always guessing the measured median gives 15%), and it binds too strongly in 21. That misses our mark of 10%.", "A harder search from other starts, begun on another potential, was made for 19 random cases of this sort (4 slower ones, on the less symmetric faces above all, had not ended, and may do worse). It changed 1 of 18 barriers by over 0.03 eV (+0.12 eV), and 3 more had a value in only one of the searches. Rearranged structures are only met by chance, and it met one over 0.1 eV below the usual search's lowest in 4 of those cases. In one its lowest site was 0.1 eV (3%) lower.", "Thicker or wider slabs of this sort weren't tried with an adatom."], "meanings": "An adsorption energy is from the clean slab and the free atom, and is negative where the atom binds. A barrier for hopping is the highest saddle on the lowest route that was found from the adatom's lowest site to a copy of it, less that site's energy. A structure counts as rearranged, and not as a site, if an atom of the slab has left its place, or if the adatom lies over 2 Å below where it would touch the slab from above (by covalent radii).", "doubts": ["Some of these results are doubtful; see the notes after them."], "energies_eV": {"barrier for hopping, in the easiest direction": {"r²SCAN+rVV10": 0.178, "rev-vdW-DF2": 0.18, "PBEsol": 0.246, "HSE06": 0.15}, "barrier for hopping, in any other direction": {"r²SCAN+rVV10": 0.989, "rev-vdW-DF2": 0.94, "PBEsol": 1.156, "HSE06": 0.652}, "adsorption energy": {"r²SCAN+rVV10": -3.771, "rev-vdW-DF2": -3.465, "PBEsol": -4.014, "HSE06+D3(BJ)": -3.261}, "adsorption energy in the rearranged structure": {"r²SCAN+rVV10": -3.889}}, "agreement_between_methods": ["The barrier for hopping spans 0.096 eV among these 4 methods, or 51% of their mean size.", "The adsorption energy spans 0.753 eV among these 4 methods, or 21% of their mean size.", "They agree on the sign of each energy that more than one of them gives."], "routes_in_r²SCAN+rVV10": {"barrier for hopping, in the easiest direction": "The route runs along the [1-10] chains. On the corrected potential the route has 4 moves, of 0.5, 2.1, 2.1 and 0.5 Å, and advances by (4.2, 0.0) Å.", "barrier for hopping, in any other direction": "The route runs across the [1-10] chains. On the corrected potential the route has 4 moves, of 1.8, 4.2, 2.1 and 0.5 Å, and advances by (4.2, -5.9) Å."}, "sites_and_saddles_in_r²SCAN+rVV10": {"lowest site": {"nearest_neighbours_A": "1 P at 2.36, 2 P at 2.57, 2 In at 2.75, 1 In at 2.90, 1 In at 3.02", "height_over_the_clean_slab's_outermost_atom_A": -0.53, "most_displaced_atom_of_the_slab": "In, by 0.21 Å", "adatom's_Bader_charge_e": -0.23, "adatom's_Hirshfeld_moment_muB": 0.0, "highest_filled_and_lowest_empty_level_at_the_sampled_k_points_from_the_vacuum_eV": {"r²SCAN+rVV10": [-5.43, -3.89], "HSE06+D3(BJ)": [-5.65, -3.69]}, "atoms_around_the_adatom_A": "Pd 0.00 0.00 0.00; P 0.00 1.29 -1.98; P 1.99 -1.50 0.61; P -1.99 -1.50 0.61; In -2.10 -0.22 -1.75; In 2.11 -0.22 -1.75; In 0.00 -2.90 -0.06; In 0.00 3.02 -0.12"}, "saddle of the hop in the easiest direction": {"energy_over_the_lowest_site_eV": 0.178, "nearest_neighbours_A": "2 P at 2.45, 1 In at 2.66, 1 In at 2.67, 1 In at 3.17", "height_over_the_clean_slab's_outermost_atom_A": -0.3, "most_displaced_atom_of_the_slab": "In, by 0.29 Å", "adatom's_Bader_charge_e": -0.2, "adatom's_Hirshfeld_moment_muB": 0.0, "highest_filled_and_lowest_empty_level_at_the_sampled_k_points_from_the_vacuum_eV": {"r²SCAN+rVV10": [-5.23, -3.79], "HSE06+D3(BJ)": [-5.46, -3.6]}, "adatom's_rough_share_of_the_motion_along_the_path": 0.74, "atoms_around_the_adatom_A": "Pd 0.00 0.00 0.00; P -1.44 0.18 -1.97; P 0.58 -2.37 0.24; In 0.69 -1.33 -2.20; In -1.63 2.11 -0.21; In 2.51 1.91 -0.32; P 0.53 3.31 0.35; P 2.73 0.17 -2.14; In -1.49 -3.70 -0.34"}, "saddle of the hop in another direction": {"energy_over_the_lowest_site_eV": 0.989, "nearest_neighbours_A": "1 P at 2.20, 1 In at 2.58", "height_over_the_clean_slab's_outermost_atom_A": 1.67, "most_displaced_atom_of_the_slab": "P, by 0.17 Å", "adatom's_Bader_charge_e": -0.15, "adatom's_Hirshfeld_moment_muB": 0.0, "highest_filled_and_lowest_empty_level_at_the_sampled_k_points_from_the_vacuum_eV": {"r²SCAN+rVV10": [-5.1, -3.56], "HSE06+D3(BJ)": [-5.41, -3.38]}, "adatom's_rough_share_of_the_motion_along_the_path": 0.89, "atoms_around_the_adatom_A": "Pd 0.00 0.00 0.00; P 1.27 0.59 -1.69; In -0.93 -0.81 -2.27; P -3.01 0.50 -1.68; In 3.29 -0.77 -2.29; In 1.08 1.81 -3.94"}, "other site 1": {"energy_over_the_lowest_site_eV": 0.029, "nearest_neighbours_A": "1 P at 2.55, 1 P at 2.59, 2 In at 2.72, 1 In at 2.84", "height_over_the_clean_slab's_outermost_atom_A": -0.03, "most_displaced_atom_of_the_slab": "P, by 0.41 Å", "adatom's_Bader_charge_e": -0.21, "adatom's_Hirshfeld_moment_muB": 0.0, "highest_filled_and_lowest_empty_level_at_the_sampled_k_points_from_the_vacuum_eV": {"r²SCAN+rVV10": [-5.31, -3.87]}, "atoms_around_the_adatom_A": "Pd 0.00 0.00 0.00; P 0.00 -2.55 -0.01; P 0.00 2.59 0.15; In 2.20 1.49 -0.56; In -2.20 1.49 -0.56; In 0.00 -1.53 -2.40; P -2.17 -0.19 -2.45; P 2.17 -0.19 -2.45"}, "rearranged structure": {"energy_over_the_lowest_site_eV": -0.117, "place": "beneath the surface", "nearest_neighbours_A": "1 P at 2.40, 1 P at 2.58, 1 In at 2.60, 2 In at 2.77, 2 P at 2.91, 2 In at 3.00", "height_over_the_clean_slab's_outermost_atom_A": -2.28, "most_displaced_atom_of_the_slab": "In, by 0.19 Å", "adatom's_Bader_charge_e": -0.35, "adatom's_Hirshfeld_moment_muB": 0.0, "highest_filled_and_lowest_empty_level_at_the_sampled_k_points_from_the_vacuum_eV": {"r²SCAN+rVV10": [-5.3, -3.78]}, "atoms_around_the_adatom_A": "Pd 0.00 0.00 0.00; P 0.01 1.06 -2.15; P 0.00 1.03 2.37; In 0.00 2.59 0.16; In -2.16 -0.14 1.73; In 2.17 -0.14 1.73; P -2.11 -2.00 0.00; P 2.11 -2.00 0.00; In -2.08 -0.48 -2.11; In 2.09 -0.48 -2.11; In 0.00 -3.46 0.08"}}, "in_the_other_searches": {"rev-vdW-DF2": {"lowest site": {"nearest_neighbours_A": "1 P at 2.49, 1 P at 2.59, 2 In at 2.74, 1 In at 2.91", "size_of_the_adatom's_moment_muB": 0.0}, "saddle of the easiest hop": {"nearest_neighbours_A": "1 P at 2.41, 1 P at 2.43, 1 In at 2.68, 1 In at 2.70", "size_of_the_adatom's_moment_muB": 0.0}}, "PBEsol": {"lowest site": {"nearest_neighbours_A": "1 P at 2.36, 1 P at 2.51, 1 P at 2.52, 2 In at 2.73, 1 In at 2.86, 1 In at 3.10", "size_of_the_adatom's_moment_muB": 0.0}, "saddle of the easiest hop": {"nearest_neighbours_A": "1 P at 2.39, 1 P at 2.40, 1 In at 2.64, 1 In at 2.68", "size_of_the_adatom's_moment_muB": 0.0}}}, "clean_surface": {"band_edges_on_a_Γ_centred_2x2_mesh_from_the_vacuum_eV": {"r²SCAN+rVV10": [-5.41, -4.07], "HSE06+D3(BJ)": [-5.6, -3.91]}, "the_same_at_the_k_points_of_the_adatom's_runs,_which_can_miss_the_edges": {"r²SCAN+rVV10": [-5.66, -3.79], "HSE06+D3(BJ)": [-5.86, -3.61]}}, "free_atom": {"moment_muB": {"r²SCAN+rVV10": 0.0, "rev-vdW-DF2": 0.0, "PBEsol": 0.0, "HSE06+D3(BJ)": 0.0}}, "notes_on_the_results": {"doubts": ["The search met a structure in which the atom has gone beneath the surface, or displaced or reacted with its atoms, and which is 0.12 eV lower in r²SCAN+rVV10 and 0.05 eV lower in PBEsol. So any barriers are those of a metastable adatom, and the barrier to that structure, which wasn't calculated, may be lower.", "In r²SCAN+rVV10 a path between sites that is lower than the hop leads down into a rearranged structure, on the corrected potential. It wasn't counted as a hop, so the atom may well sink or react before it hops, and no rates are given.", "At the lowest site the atom lies within the top layers, with six or more of their atoms around it, so it is no ordinary adatom."]}, "run_times": ["r²SCAN+rVV10 relaxation of a clean slab (60 atoms): 77 s on 16 vCPUs (AMD EPYC).", "search for sites and paths on the learned potential PET-MAD-S v1.6.0 (61 atoms): 163 s on 8 vCPUs (AMD EPYC).", "r²SCAN+rVV10 single points that steer the search in the DFT code, 9 runs (61 atoms): 11 to 25 s each on one H100.", "search for sites and paths on the learned potential PET-MAD-S v1.6.0, corrected to the DFT points so far, 15 runs (61 atoms): 102 to 1,631 s each on 8 vCPUs (AMD EPYC, Intel Xeon).", "r²SCAN+rVV10 points that settle a minimum, and its search for lower states, in the DFT code, 7 runs (61 atoms): 33 to 82 s each on one H100.", "r²SCAN+rVV10 points that settle a saddle, and its search for lower states, in the DFT code, 2 runs (61 atoms): 30 to 55 s each on one H100.", "r²SCAN+rVV10 single point of a clean slab, with the search for lower states, in the DFT code (60 atoms): 274 s on 16 vCPUs (Intel Xeon).", "r²SCAN+rVV10 states of a free atom in the DFT code (1 atoms): 108 s on 8 vCPUs (AMD EPYC).", "r²SCAN+rVV10 single point of a clean slab, for its band edges, in the DFT code (60 atoms): 9 s on one H200.", "r²SCAN+rVV10 single points for the adatom's vibrations in the DFT code, 3 runs (61 atoms): 16 to 29 s each on one H100.", "rev-vdW-DF2 relaxation of a clean slab, 2 runs (60 atoms): 17 to 62 s each on 16 vCPUs (AMD EPYC).", "rev-vdW-DF2 single point of a clean slab, with the search for lower states, in the DFT code (60 atoms): 73 s on 16 vCPUs (AMD EPYC).", "rev-vdW-DF2 states of a free atom in the DFT code (1 atoms): 28 s on 8 vCPUs (AMD EPYC).", "rev-vdW-DF2 points that settle a saddle, and its search for lower states, in the DFT code, 2 runs (61 atoms): 27 to 56 s each on one H100.", "rev-vdW-DF2 points that settle a minimum, and its search for lower states, in the DFT code, 3 runs (61 atoms): 24 to 48 s each on one H100.", "rev-vdW-DF2 single points that steer the search in the DFT code, 5 runs (61 atoms): 11 to 16 s each on one H100.", "PBEsol relaxation of a clean slab, 2 runs (60 atoms): 11 to 44 s each on 16 vCPUs (AMD EPYC).", "PBEsol single point of a clean slab, with the search for lower states, in the DFT code (60 atoms): 38 s on 16 vCPUs (AMD EPYC).", "PBEsol states of a free atom in the DFT code (1 atoms): 14 s on 8 vCPUs (AMD EPYC).", "PBEsol points that settle a saddle, and its search for lower states, in the DFT code, 2 runs (61 atoms): 34 to 47 s each on one H100.", "PBEsol points that settle a minimum, and its search for lower states, in the DFT code, 3 runs (61 atoms): 26 to 42 s each on one H100.", "PBEsol single points that steer the search in the DFT code, 4 runs (61 atoms): 10 to 18 s each on one H100.", "HSE06+D3(BJ) single point of a clean slab, with the search for lower states, in the DFT code (60 atoms): 29 s on one H200.", "HSE06+D3(BJ) states of a free atom in the DFT code (1 atoms): 29 s on 8 vCPUs (AMD EPYC).", "HSE06+D3(BJ) single point of a clean slab, for its band edges, in the DFT code (60 atoms): 9 s on one H200.", "HSE06+D3(BJ) single points, with the search for lower states, in the DFT code (61 atoms): 61 s on one H100."]}